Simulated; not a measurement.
{"title": "A matched pair for the selective deposition of Si: Si₂H₆, with no inhibitor, on bare Si and on Al₂O₃", "precursor": "Si₂H₆ [disilane]", "series": ["Selective deposition: each precursor, with no inhibitor, on two surfaces. The first is bare Si(100), with buckled dimers (p(2×2)), and the second is amorphous Al₂O₃ with 7.2 OH per nm²", "Selective deposition: Si₂H₆ [disilane], with no inhibitor, on two surfaces. The first is bare Si(100), with buckled dimers (p(2×2)), and the second is each member in turn"], "method": "Plane-wave PAW DFT, on periodic slabs. Learned potentials quenched any glass and proposed the poses and paths, and r²SCAN+rVV10 refined the lowest, so it gives the structures, bond lengths and charges. The other functionals' energies are single points on those structures, with hybrids only where the slab has a gap. A lower pose or path may exist, and only a few sorts of first reaction were searched.", "known_errors": "Such calculations failed our test of whether they predict a measured selectivity. A kinetic rule, which we fixed beforehand, turned their energies into a call of growth on one surface, on the other, or with no selectivity. It was right for 22 of 50 published cases (44%), where always saying “no selectivity” is right for 25. Of the 25 selective cases it got 6 and had 3 backwards, and it called 9 of the other 25 selective. Where all the functionals agreed it was right for 19 of 38. On 24 further cases it got 11, as does that same guess. This tests the slabs, the energies and that rule together, and says nothing of any one energy's accuracy. The simpler comparisons of rates that are given here weren't tested themselves, and neither they nor the methods' agreement should be read as a forecast of whether or where a film grows. Each surface is one small, ideal patch, which is taken to stay as it is. A rate is that of the most reactive site that was found, however scarce, so a face with few such sites can seem as reactive as one with many. Steps, grain boundaries, dirt, later reactions, the precursor's decomposition in the gas and the growth of nuclei are left out, so a ratio of first steps' rates isn't a film's selectivity. This method's transition states missed our check against measurements: r²SCAN+rVV10 put 18 of 19, mostly of small molecules on silicon and metals, lower against the gas than experiments do, and was off by 0.38 eV on average (76% of their mean size, or 3.7 decades in a rate at 250 °C), and rev-vdW-DF2 by 0.30 eV (59%). A second check judged r²SCAN+rVV10's mean errors by pass marks that we fixed beforehand. Its measurements are mostly of small molecules, and its desorptions mostly of weakly bound ones, near 200 K. The 55 free-energy barriers to desorption from metals were 22% off, mostly too high, which passes, but is no better than guessing one value for all (rev-vdW-DF2 was 30% off, mostly too low, and misses). Without Au and Ag r²SCAN+rVV10's error is 32%, which would miss. The 31 on bare oxides and graphite were 18% off, which passes (rev-vdW-DF2 was 29% off, and misses). The 20 prefactors of desorption were 1.5 decades off, mostly too high, which only just passes, but is no better than guessing one value for all. The 16 free-energy barriers to a first reaction on metals were 26% off, mostly too low, which misses (rev-vdW-DF2 was 26% off, mostly too low, and misses). The 14 free-energy barriers to a layer's decomposition on metals were 51% off, mostly too high, which misses, and is no better than guessing one value for all (rev-vdW-DF2 was 50% off, and misses). The worst was four times too high, in a perfect layer that left its fragments no free site, and 3 more layers gave no value. The 10 chances that a precursor reacts at a collision were 4.2 decades off, too high in 8, which misses, and is no better than guessing one value for all (rev-vdW-DF2 was 4.0 decades off, too high in 8, and misses). About half of those references are our estimates from the dose that saturates a face, whereas the calculation is for its best site. The 12 chances that H₂ or CH₄ reacts at a collision with a metal were 1.6 decades off, too high in 12, which passes (rev-vdW-DF2 was 1.0 decades off, too high in 10, and passes). The 43 full layers' densities were 27% off, which misses. On metals the outcome was right for 42 of 43 molecules that react on heating, and 18 of 27 that leave whole, which misses. Another 5 of its slowest cases hadn't ended. No rate was checked for a precursor of Mo, Ru or Hf, on a native oxide, or for any precursor on a layer. The Al₂O₃ slab isn't in its lowest form. The values here count from the slab as it was prepared, unless they say otherwise.", "definitions": "Energies are electronic ones, in eV, with no zero-point term. A binding energy, a top and a reaction energy count from the surface and the molecule apart, and are negative where they lie lower. A reaction's top is its highest saddle, or what stands in for one, and its products may lie higher still. Its barrier is that top above the whole molecule's bound state, as it's given. No barrier was searched between that state and the gas or a path's start, so the desorption barrier is taken as the binding's size. A reaction's values are those of the site where its path was followed, and its product may lie lower at another. A table of the fastest reaction's rates takes each method's own fastest at each temperature. A star marks what is bound to the surface, and ·H a molecule or ligand that has taken up a hydrogen.", "rates": {"about": "Rates are by transition-state theory, from each named method's energies on r²SCAN+rVV10's structures, with a value for each temperature. The spread is the range of the methods' logarithms. rev-vdW-DF2 and optB88-vdW are close kin, so their agreement shows little. Gases are ideal, with their translation, rigid rotation, symmetry number and spin. Calculated vibrations are r²SCAN+rVV10's harmonic ones, of the whole molecule and of the surface's light atoms that it engages. A small imaginary one counts as real, and any under 50 cm⁻¹ is raised to that. Estimated vibrations come from a rule of ours, which turns a gas's rigid motions into soft vibrations and is fitted to calculated ones, so their prefactors are only typical ones. On 919 calculated states, most of them outside that fit, it misses the free energy's thermal part by 12% on average (about 13-fold in a rate at 280 °C), and by far more with bulky ligands, so it's shifted to match a like calculated state where there is one. Every site is taken to cover 0.2 nm², to match the calculated one, to ignore its neighbours and to trap each molecule that strikes it while it's empty. Desorption follows from that by detailed balance. “At once” marks a constant over kT/h, about 10¹³ s⁻¹, where this theory fails and no spread is given. A reaction's rate is how fast an unreacted site is converted for good, if that were its only reaction. A product can fall back until its by-product leaves, or until a further step uses it up, which is assumed to take a second. Only the time that a site spends unreacted is counted, so a rate can exceed that step's. The rate includes the wait for a molecule, so it can't exceed the collisions, and methods that all reach that limit may still differ on the barrier. Tunnelling, other conformers and a weakly bound molecule's free gliding are left out, so the spread isn't the whole error. These are single steps on an ideal face, and not rates of growth.", "celsius": [400, 500, 600], "pressures_Pa": {"precursor": 10}}, "surfaces": {"bare Si": {"is": "bare Si(100), with buckled dimers (p(2×2))", "note": "The p(2×2) buckling stands in for the real face's closely related c(4×2).", "slab's_band_edges_from_the_vacuum_eV": {"r²SCAN+rVV10": {"highest_filled": -5.35, "lowest_empty": -4.9}, "HSE06-D3(BJ)": {"highest_filled": -5.51, "lowest_empty": -4.7}}}, "Al₂O₃": {"is": "amorphous Al₂O₃ with 7.2 OH per nm²", "note": "This is one patch of 1.1 nm² of one glass, whose sites differ from each other and from other patches'.", "slab's_band_edges_from_the_vacuum_eV": {"r²SCAN+rVV10": {"highest_filled": -6.72, "lowest_empty": -2.14}, "HSE06-D3(BJ)": {"highest_filled": -7.6, "lowest_empty": -1.92}}}}, "precursor_on_the_clean_surfaces": {"bare Si": {"cell": "1.18 nm², 72 atoms before the gas, 2×2 k-points and 510 eV", "doubts": ["Scissions were searched for within a row of dimers. One across the trough between two rows is given only if a pose fell that way, and its top might be lower, as one molecule's was by 0.25 eV."], "whole_molecule": {"held_by": "one of its H, which bridges to the face's Si", "shortest_distances_Å": {"its H to the face's Si": 1.79}, "its_most_stretched_bond": "Si–H, by 5%", "binding_energy_eV": {"r²SCAN+rVV10": -0.63, "rev-vdW-DF2": -0.6, "optB88-vdW": -0.68, "HSE06-D3(BJ)": -0.84, "spread": "0.24 eV (38%)"}, "vibrations": "calculated", "desorption": {"log10_prefactor_per_second_at_500_C": 15.3, "log10_rate_constant_per_second": {"r²SCAN+rVV10": [11.7, 12.2, 12.5], "rev-vdW-DF2": [11.9, 12.4, 12.7], "optB88-vdW": [11.4, 11.9, 12.3], "HSE06-D3(BJ)": [10.2, 10.8, 11.3], "spread": [1.6, 1.4]}}}, "fastest_reaction_by_r²SCAN+rVV10_at_500_C": {"equation": "Si₂H₆ → SiH₂(SiH₃)* + H*", "doubts": ["Some of these results are doubtful; see the notes after them."], "sort": "scission of its Si–H bond", "lengths_at_its_top_Å": {"Si–H, parting": 1.62, "Si–Si, forming": 2.97, "H–Si, forming": 1.85}, "barrier_eV": {"r²SCAN+rVV10": 0.12, "rev-vdW-DF2": 0.18, "optB88-vdW": 0.24, "HSE06-D3(BJ)": 0.22, "spread": "0.12 eV (100%)"}, "reaction_energy_eV": {"rev-vdW-DF2": -2.01, "optB88-vdW": -2.08, "HSE06-D3(BJ)": -2.32}, "vibrations": "calculated", "log10_prefactor_per_second_at_500_C": 11.4, "notes_on_the_results": {"doubts": ["By r²SCAN+rVV10 at 500 °C its product mostly falls back, so its rate rests on the assumed further step, and would be higher if that is quicker."]}}, "other_reactions": [{"equation": "Si₂H₆ → SiH₃* + SiH₃*", "doubts": ["Its top is the highest structure on the lowest way through all that DFT's search calculated, and may be no true saddle."], "r²SCAN+rVV10": {"reaction_energy_eV": -2.58}}]}, "Al₂O₃": {"cell": "1.11 nm², 111 atoms before the gas, 1×1 k-points and 540 eV", "doubts": ["Some of these results are doubtful; see the notes after them."], "whole_molecule": {"held_by": "1 dihydrogen bond between its H and the face's H", "shortest_distances_Å": {"its H to the face's H": 1.85}, "binding_energy_eV": {"r²SCAN+rVV10": -0.67, "rev-vdW-DF2": -0.57, "optB88-vdW": -0.73, "HSE06-D3(BJ)": -0.77, "ωB97M-V": -0.74, "spread": "0.20 eV (30%)"}, "vibrations": "calculated", "desorption": {"log10_prefactor_per_second_at_500_C": 15.6, "log10_rate_constant_per_second": {"r²SCAN+rVV10": [11.9, 12.4, 12.8], "rev-vdW-DF2": [12.7, 13.1, "at once"], "optB88-vdW": [11.5, 12.0, 12.4], "HSE06-D3(BJ)": [11.1, 11.7, 12.1], "ωB97M-V": [11.4, 11.9, 12.3], "spread": [1.6, 1.4, null]}}}, "fastest_reaction_by_r²SCAN+rVV10_at_500_C": {"equation": "O–H* + Si₂H₆ → O–SiH₃* + SiH₄", "sort": "exchange of its SiH₃ with the face's O–H", "lengths_at_its_top_Å": {"O–H, parting": 1.02, "Si–Si, parting": 2.87, "Si–O, forming": 1.75}, "barrier_eV": {"r²SCAN+rVV10": 0.98, "rev-vdW-DF2": 1.0, "optB88-vdW": 1.05, "HSE06-D3(BJ)": 0.91, "ωB97M-V": 1.03, "spread": "0.14 eV (14%)"}, "reaction_energy_with_the_by_product_in_the_gas_eV": {"r²SCAN+rVV10": -1.36, "rev-vdW-DF2": -1.23, "optB88-vdW": -1.37, "HSE06-D3(BJ)": -1.32, "ωB97M-V": -1.47, "spread": "0.24 eV (18%)"}, "desorption_barrier_of_the_by_product_eV": {"r²SCAN+rVV10": 0.26, "rev-vdW-DF2": 0.25, "optB88-vdW": 0.35, "HSE06-D3(BJ)": 0.35, "ωB97M-V": 0.3, "spread": "0.10 eV (38%)"}, "vibrations": "calculated", "log10_prefactor_per_second_at_500_C": 11.6}, "other_reactions": [{"equation": "O–H* + Si₂H₆ → O–SiH₂(SiH₃)* + H₂", "r²SCAN+rVV10": {"reaction_energy_with_the_by_product_in_the_gas_eV": -0.35}, "notes_on_the_results": {"doubts": ["A neighbouring proton served, and at the path's end its group hasn't got the reacting group's own in return."]}}, {"equation": "Si₂H₆ → SiH₂(SiH₃)* + H*, with one of the face's OH pulled off it and onto the Si, so that the unit has no bond to the face", "doubts": ["Some of these results are doubtful; see the notes after them."], "r²SCAN+rVV10": {"reaction_energy_eV": -0.24}, "notes_on_the_results": {"doubts": ["At 500 °C its product mostly falls back.", "Its saddle is very loose, or another motion's.", "Its product is a neutral Si₂H₆O with no bond to the face, which could desorb. That wasn't calculated, so its rate isn't that of anything's staying, and leaves out any escape before that product falls back.", "A path with a saddle 0.13 eV lower was passed over, for its poorer product or its other stages."]}}], "notes_on_the_results": {"doubts": ["One of the face's protons moved to, or well towards, another atom under the bound molecule. The binding includes that, and no barrier to it was searched for."]}}}, "comparison": {"about": "These are calculated steps on ideal slabs, and no forecast of whether or where a film grows, even where the methods agree. A rule that we built on such steps called 22 of 50 published cases of selective deposition rightly (44%), where always saying “no selectivity” gets 25. What follows comes from the same states as the rates above. The precursor's uptake is how often an empty site gains it for at least a second. Where the bound molecule stays that long, every collision is assumed to count, less any that a calculated saddle before that state turns back. Otherwise it's the collisions times the chance of its likeliest reaction that leaves its central atom there. It has a range where a product can fall back or carry that atom off, or where the whole molecule, if it ignored its neighbours, would fill most sites but leaves within a second, as the further step that uses that state up takes a second or no time. Where r²SCAN+rVV10 has a by-product leave within that second, its calculated exit is the further step, and gives no range.", "log10_of_the_precursor's_uptake_on_bare Si_over_that_on_Al₂O₃": {"r²SCAN+rVV10": [6.1, "4.2 to 5.5", "3.1 to 4.9"], "rev-vdW-DF2": [5.8, "3.7 to 5.7", "3.5 to 5.1"], "optB88-vdW": [5.4, "3.2 to 5.1", "2.8 to 4.5"], "HSE06-D3(BJ)": ["3.6 to 5.0", "2.6 to 4.5"]}, "at_500_C": "By r²SCAN+rVV10, on bare Si the precursor is taken up by reacting (Si₂H₆ → SiH₂(SiH₃)* + H*), at about 10^2 s⁻¹, or at about 10^3 s⁻¹ if that product, which can fall back, is used up at once. On bare Si that reaction may have an easier way than the one that is given, so the rate may be too low. On Al₂O₃ the precursor is taken up by reacting (O–H* + Si₂H₆ → O–SiH₃* + SiH₄), at about 10^-2 s⁻¹. Its calculated uptake is at least tenfold faster on bare Si by all 4 methods."}, "run_times": {"about": "Measured hours of all the calculations that this pair draws on, most of which other records share. A card is a GPU.", "programs": ["dft", "dft", "PET-MAD-S 1.6.0", "simple-dftd3 1.7"], "r²SCAN+rVV10": {"core_hours": 169.25}, "rev-vdW-DF2": {"core_hours": 5.16}, "optB88-vdW": {"core_hours": 8.91}, "HSE06-D3(BJ)": {"core_hours": 23.02}, "ωB97M-V": {"core_hours": 35.16, "card_hours": 0.01}, "searches, and other runs": {"core_hours": 168.23, "card_hours": 0.21}}}